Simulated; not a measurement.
{"subject": "Diffusion of one Sb adatom on Ta(110)", "series": ["Adatoms on Ta(110), in which the adatom changes", "Sb adatoms on metals' bcc (110) faces, in which the substrate's metal changes"], "substrate": "The cell has Ta₆₄ and one adatom, in 11.41 × 11.41 Å at 109°, and is 22.5 Å high. It was cut from the bcc crystal (a = 3.294 Å in r²SCAN+rVV10), with close-packed rows along x, and its lowest 32 atoms are held. The clean slab was relaxed in each semilocal method, also from one random shake, which found nothing lower by over 0.02 eV. No other reconstruction was tried, whatever the real face does.", "method": {"r²SCAN+rVV10": "Plane-wave PAW in the DFT code, with a cutoff of 450 eV (the middle of a smooth one), 3 × 3 k-points centred on Γ, Gaussian smearing of 0.15 eV extrapolated to zero, and a dipole correction. Sites and saddles were run without spin, unless a test of each found a lower magnetic state. Each site and saddle is converged to 0.03 eV/Å on DFT's own forces, and each saddle's DFT curvature along its path is negative or nearly zero, unless a doubt says otherwise. Forces had an SCF tolerance of 1e-6 eV an atom, which is looser than the default. Each energy had the default, and the program's search for lower electronic states.", "PBEsol": "Converged in the same way at its own lattice constant (-0.4%), with a cutoff of 420 eV. Its points began at r²SCAN+rVV10's, and it had no search of its own for other sites or paths.", "RPBE": "Converged in the same way at its own lattice constant (+1.4%), with a cutoff of 420 eV. Its points began at r²SCAN+rVV10's, and it had no search of its own for other sites or paths.", "search": "The learned potential PET-MAD-S v1.6.0, corrected to this case's 12 r²SCAN+rVV10 points, proposed the structures. From 6 unlike places it found 1 site and traced 2 paths between sites, and 2 exchanges with one surface atom, of which DFT followed the lowest if it came within about 0.6 eV of the hops. Every energy here is DFT's, but which sites a saddle joins, and the stability of each point in other directions, rest on that corrected potential. An exchange that DFT didn't follow can still end far below the adatom's lowest site.", "left_out": "The energies have no zero-point or thermal part, and no spin–orbit coupling. The cell is neutral, and the surface has no defects but those named."}, "known_errors": ["Against 87 measured barriers on flat faces, mostly of metals, r²SCAN+rVV10's median error is 26% (0.08 eV), more often too high than too low, which misses our mark of 20%. Between cases that share an adatom or a substrate and differ by over 0.1 eV, it has the right order in 169 of 186 pairs, with a mean error of 47% of the mean difference. The measurements have errors too, and those of different laboratories sometimes differ severalfold. On the 67 that all three have, the median errors are 25% in r²SCAN+rVV10, 26% in PBEsol and 19% in RPBE.", "Against 26 measured adsorption energies of metal atoms, nearly all on metals, r²SCAN+rVV10's median error is 26% (0.53 eV; always guessing the measured median gives 15%), and it binds too strongly in 21. That misses our mark of 10%.", "A harder search from other starts, begun on another potential, was made for 24 random cases of this sort. It changed none of 31 barriers by over 0.03 eV, and 2 more had a value in only one of the searches. Rearranged structures are only met by chance, and it met one over 0.1 eV below the usual search's lowest in 1 of those cases. In one its lowest site was 1.6 eV (20%) higher.", "In 15 random cases on flat metals, two more layers with a finer k-mesh and more vacuum changed barriers by a mean of 0.01 eV (2% of their mean size) and at most 0.03 eV, and adsorption energies by a mean of 0.04 eV (1% or less of their mean size) and at most 0.14 eV. In 1 case the larger cell gave no barrier. In one more the two cells' lowest sites were unlike structures, 2.8 eV apart.", "In 11 random cases on flat metals, a wider cell changed barriers by a mean of 0.01 eV (3% of their mean size) and at most 0.07 eV, and adsorption energies by a mean of 0.04 eV (1% of their mean size) and at most 0.11 eV. In one more the two cells' lowest sites were unlike structures, 1.1 eV apart."], "meanings": "An adsorption energy is from the clean slab and the free atom, and is negative where the atom binds. A barrier for hopping is the highest saddle on the lowest route that was found from the adatom's lowest site to a copy of it, less that site's energy. A structure counts as rearranged, and not as a site, if an atom of the slab has left its place, or if the adatom lies over 2 Å below where it would touch the slab from above (by covalent radii).", "energies_eV": {"barrier for hopping, in the easiest direction": {"r²SCAN+rVV10": 0.466, "PBEsol": 0.467, "RPBE": 0.435}, "adsorption energy": {"r²SCAN+rVV10": -4.797, "PBEsol": -4.89, "RPBE": -4.058}}, "agreement_between_methods": ["The barrier for hopping spans 0.032 eV among these 3 methods, or 7% of their mean size.", "The adsorption energy spans 0.832 eV among these 3 methods, or 18% of their mean size.", "They agree on the sign of each energy that more than one of them gives."], "rates_per_second": {"about": "At 25, 100, 250 and 400 °C, for crossing one copy of that saddle from the site that its barrier counts from, by transition-state theory with no tunnelling or recrossing. Every method takes r²SCAN+rVV10's prefactors, which treat the adatom alone, on a held slab, as a quantum harmonic oscillator. The prefactors haven't been checked against measurements, and an error of 0.1 eV in a barrier changes a rate 49-fold at 25 °C and 5.6-fold at 400 °C.", "hopping, in the easiest direction": {"prefactor": "1.9e12, 1.9e12, 1.9e12, 1.9e12 (from vibrations of 1.7, 3.2 and 4.4 THz at the site, and 2.8 and 4.6 THz across the saddle)", "r²SCAN+rVV10": "2.5e4, 9.6e5, 6.1e7, 6.1e8", "PBEsol": "2.4e4, 9.3e5, 6.0e7, 6.0e8", "RPBE": "8.4e4, 2.5e6, 1.2e8, 1.0e9", "fastest_over_slowest": "3.5, 2.7, 2, 1.7"}}, "routes_in_r²SCAN+rVV10": {"barrier for hopping, in the easiest direction": "Routes of this height span the whole plane. On the corrected potential one of them has 1 move, of 2.9 Å, and advances by (-2.9, 0.0) Å."}, "sites_and_saddles_in_r²SCAN+rVV10": {"lowest site": {"place": "a long bridge (the lattice's own site)", "nearest_neighbours_A": "2 Ta at 2.76, 2 Ta at 3.10", "height_over_the_clean_slab's_outermost_atom_A": 2.13, "most_displaced_atom_of_the_slab": "Ta, by 0.14 Å", "adatom's_Bader_charge_e": -0.71, "adatom's_Hirshfeld_moment_muB": 0.0, "change_in_the_work_function_eV": 0.03, "atoms_around_the_adatom_A": "Sb 0.00 0.00 0.00; Ta -1.04 -1.46 -2.10; Ta 1.03 1.46 -2.11; Ta 1.88 -1.33 -2.08; Ta -1.88 1.33 -2.08; Ta -0.01 0.00 -4.31"}, "saddle of the hop": {"energy_over_the_lowest_site_eV": 0.466, "place": "a short bridge", "nearest_neighbours_A": "2 Ta at 2.75", "height_over_the_clean_slab's_outermost_atom_A": 2.22, "most_displaced_atom_of_the_slab": "Ta, by 0.17 Å", "adatom's_Bader_charge_e": -0.65, "adatom's_Hirshfeld_moment_muB": 0.0, "change_in_the_work_function_eV": 0.01, "adatom's_rough_share_of_the_motion_along_the_path": 0.95, "atoms_around_the_adatom_A": "Sb 0.00 0.00 0.00; Ta -0.51 1.50 -2.25; Ta 0.51 -1.50 -2.25; Ta -2.33 -1.30 -2.13; Ta 2.33 1.30 -2.13; Ta -3.36 1.37 -2.20; Ta 3.36 -1.37 -2.20"}}, "clean_surface": {"work_function_eV": {"r²SCAN+rVV10": 4.99, "PBEsol": 4.88, "RPBE": 4.65}, "top_layer's_d_band_centre_from_the_Fermi_level_eV": {"r²SCAN+rVV10": {"Ta": 1.23}}}, "free_atom": {"moment_muB": {"r²SCAN+rVV10": 3.0, "PBEsol": 3.0, "RPBE": 3.0}}, "run_times": ["r²SCAN+rVV10 relaxation of a bulk metal in the DFT code (1 atoms): 12 s on 8 vCPUs (AMD EPYC).", "r²SCAN+rVV10 relaxation of a clean slab (64 atoms): 846 s on 16 vCPUs (AMD EPYC).", "search for sites and paths on the learned potential PET-MAD-S v1.6.0 (65 atoms): 154 s on 8 vCPUs (Intel Xeon).", "r²SCAN+rVV10 single points that steer the search in the DFT code, 2 runs (65 atoms): 328 to 373 s each on 16 vCPUs (AMD EPYC, Intel Xeon).", "search for sites and paths on the learned potential PET-MAD-S v1.6.0, corrected to the DFT points so far, 3 runs (65 atoms): 205 to 352 s each on 8 vCPUs (AMD EPYC).", "r²SCAN+rVV10 points that settle a minimum, and its search for lower states, in the DFT code (65 atoms): 5,285 s on 16 vCPUs (Intel Xeon).", "r²SCAN+rVV10 points that settle a saddle, and its search for lower states, in the DFT code (65 atoms): 5,504 s on 16 vCPUs (Intel Xeon).", "r²SCAN+rVV10 single point of a clean slab, with the search for lower states, in the DFT code (64 atoms): 767 s on 16 vCPUs (AMD EPYC).", "r²SCAN+rVV10 states of a free atom in the DFT code (1 atoms): 40 s on 8 vCPUs (AMD EPYC).", "r²SCAN+rVV10 single points for the adatom's vibrations in the DFT code, 2 runs (65 atoms): 904 to 957 s each on 16 vCPUs (Intel Xeon).", "PBEsol relaxation of a bulk metal in the DFT code (1 atoms): 8 s on 8 vCPUs (AMD EPYC).", "PBEsol relaxation of a clean slab, 2 runs (64 atoms): 30 to 420 s each on 16 vCPUs (AMD EPYC).", "PBEsol single point of a clean slab, with the search for lower states, in the DFT code (64 atoms): 391 s on 16 vCPUs (AMD EPYC).", "PBEsol states of a free atom in the DFT code (1 atoms): 12 s on 8 vCPUs (AMD EPYC).", "PBEsol points that settle a minimum, and its search for lower states, in the DFT code (65 atoms): 606 s on 16 vCPUs (Intel Xeon).", "PBEsol points that settle a saddle, and its search for lower states, in the DFT code (65 atoms): 555 s on 16 vCPUs (AMD EPYC).", "RPBE relaxation of a bulk metal in the DFT code (1 atoms): 9 s on 8 vCPUs (AMD EPYC).", "RPBE relaxation of a clean slab, 2 runs (64 atoms): 38 to 529 s each on 16 vCPUs (AMD EPYC).", "RPBE single point of a clean slab, with the search for lower states, in the DFT code (64 atoms): 413 s on 16 vCPUs (AMD EPYC).", "RPBE states of a free atom in the DFT code (1 atoms): 14 s on 8 vCPUs (AMD EPYC).", "RPBE points that settle a minimum, and its search for lower states, in the DFT code (65 atoms): 1,309 s on 16 vCPUs (Intel Xeon).", "RPBE points that settle a saddle, and its search for lower states, in the DFT code (65 atoms): 510 s on 16 vCPUs (AMD EPYC)."]}